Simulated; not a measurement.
{"formula": "Cu2ZnGeSe2S2", "space_group": "Fmm2", "property": "Seebeck coefficient against doping and temperature", "of": {"carriers": "electrons"}, "method": {"name": "Boltzmann equation at a constant relaxation time, on r²SCAN's bands with spin–orbit coupling", "program": "The DFT code and BoltzTraP2 26.3.1", "known_error": "In our tests on 18 doped crystals with gaps under 1 eV in r²SCAN, it missed 76 measured coefficients by 24 μV/K in the median, and nine in ten by under 100."}, "notes": ["The undoped values hang on the gap, and the coefficient above all on the assumption that electrons and holes have the same relaxation time. At 300 K they hold only for a perfect crystal, since a real one's defects can outnumber so few carriers.", "Each mass is that of one parabolic band with as many electrons and the same conductivity or Seebeck coefficient. Those are of the electrons alone, and count the undoped crystal's own among them.", "The values without an axis are for grains of all orientations side by side.", "While one sign of carrier conducts, the coefficient depends on how the relaxation time changes with energy, and not on its length. The second set of values has scattering in proportion to the density of states, which in doped crystals missed measurements by more, nearly always falling short, and sometimes had the wrong sign.", "Doping only moves the Fermi level in the static crystal's bands, which is crude at 10²¹ per cm³. Phonon drag and polarons are left out, and whether the crystal can be so doped or so heated isn't calculated.", "The remaining notes are on the crystal's structure and ground state.", "r²SCAN puts Cu's and Ag's filled d levels too high, so such a compound's gap is typically 0.6 to 1.1 eV too narrow, and can close."], "caution": "Some of these results are doubtful; see the notes after them.", "structure": {"cell": {"a": 7.619, "b": 7.723, "c": 10.919}, "sites": [["Cu", "8b", 0.25, 0.25, 0], ["Zn", "4a", 0, 0, 0.2289], ["Ge", "4a", 0, 0, 0.7338], ["Se", "8c", 0, 0.2466, 0.8647], ["S", "8d", 0.2404, 0, 0.6087]], "relaxed_in": "r²SCAN", "starting_structure": "a calculated one from the Materials Project"}, "values": {"net_doping_per_cm3": [1e+18, 1e+19, 1e+20, 1e+21], "seebeck_coefficient_microvolt_per_K": {"300 K": [-236, -115, -61, null], "600 K": [-334, -224, -119, null], "900 K": [-168, -258, -170, -75]}, "seebeck_coefficient_with_scattering_by_density_of_states_microvolt_per_K": {"300 K": [-164, -11, 1, null], "600 K": [-251, -89, -7, null], "900 K": [-204, -148, -30, 15]}, "seebeck_coefficient_by_axis_microvolt_per_K": {"a": {"300 K": [-232, -110, -64, null], "600 K": [-295, -221, -125, null], "900 K": [-83, -235, -181, -90]}, "b": {"300 K": [-241, -122, -63, null], "600 K": [-370, -233, -122, null], "900 K": [-261, -288, -175, -79]}, "c": {"300 K": [-237, -114, -56, null], "600 K": [-336, -217, -106, null], "900 K": [-170, -245, -148, -36]}}, "conductivity_over_relaxation_time_1e18_per_ohm_m_s": {"300 K": [0.2, 1.5, 9.0, null], "600 K": [0.17, 1.2, 8.2, null], "900 K": [0.62, 1.1, 7.2, 38]}, "conductivity_over_relaxation_time_by_axis_1e18_per_ohm_m_s": {"a": {"300 K": [0.21, 1.5, 8.5, null], "600 K": [0.17, 1.2, 8.0, null], "900 K": [0.7, 1.2, 7.2, 46]}, "b": {"300 K": [0.21, 1.6, 11, null], "600 K": [0.18, 1.4, 9.7, null], "900 K": [0.63, 1.3, 8.5, 48]}, "c": {"300 K": [0.18, 1.4, 7.9, null], "600 K": [0.15, 1.1, 7.0, null], "900 K": [0.52, 0.97, 5.8, 21]}}, "undoped_seebeck_coefficient_microvolt_per_K": {"300 K": -398, "600 K": -211, "900 K": -140}, "undoped_seebeck_coefficient_with_scattering_by_density_of_states_microvolt_per_K": {"300 K": -660, "600 K": -319, "900 K": -210}, "undoped_seebeck_coefficient_by_axis_microvolt_per_K": {"a": {"300 K": -147, "600 K": -75, "900 K": -47}, "b": {"300 K": -680, "600 K": -355, "900 K": -246}, "c": {"300 K": -494, "600 K": -242, "900 K": -145}}, "undoped_conductivity_over_relaxation_time_1e18_per_ohm_m_s": {"300 K": 0.00059, "600 K": 0.081, "900 K": 0.58}, "undoped_conductivity_over_relaxation_time_by_axis_1e18_per_ohm_m_s": {"a": {"300 K": 0.00075, "600 K": 0.096, "900 K": 0.68}, "b": {"300 K": 0.0005, "600 K": 0.076, "900 K": 0.58}, "c": {"300 K": 0.0005, "600 K": 0.07, "900 K": 0.49}}, "undoped_carriers_of_each_sign_per_cm3": {"300 K": 2200000000000000.0, "600 K": 4.6e+17, "900 K": 4.6e+18}, "fermi_level_above_the_conduction_band_bottom_eV": {"300 K": [0.0, 0.1, 0.26, null], "600 K": [-0.07, 0.05, 0.23, null], "900 K": [-0.09, -0.02, 0.18, 0.5]}, "conductivity_mass_in_electron_masses": {"300 K": [0.14, 0.18, 0.31, null], "600 K": [0.2, 0.23, 0.34, null], "900 K": [0.29, 0.31, 0.39, 0.74]}, "seebeck_mass_in_electron_masses": {"300 K": [0.13, 0.2, 0.45, null], "600 K": [0.23, 0.28, 0.48, null], "900 K": [0.37, 0.39, 0.53, 0.87]}, "highest_power_factor_over_relaxation_time_1e10_W_per_m_K2_s": {"300 K": 3.7, "600 K": 13, "900 K": 24}, "doping_at_that_power_factor_per_cm3": {"300 K": 2e+20, "600 K": 3e+20, "900 K": 4e+20}, "seebeck_coefficient_at_that_power_factor_microvolt_per_K": {"300 K": -49, "600 K": -88, "900 K": -112}, "with_a_coefficient_of_at_least_100_microvolt_per_K": {"highest_power_factor_over_relaxation_time_1e10_W_per_m_K2_s": {"300 K": 2.5, "600 K": 12}, "doping_at_that_power_factor_per_cm3": {"300 K": 2e+19, "600 K": 2e+20}, "seebeck_coefficient_at_that_power_factor_microvolt_per_K": {"300 K": -100, "600 K": -100}}, "gap_of_these_bands_eV": 0.4}, "ground_state": {"method": "r²SCAN", "program": "dft", "energy_above_hull_meV_per_atom": 16, "magnetic_order": "none"}, "notes_on_the_results": {"notes": ["The undoped crystal's own electrons and holes change the coefficient by 10 μV/K or more up to 10¹⁸ per cm³ at 600 K and up to 10¹⁹ at 900 K, and the second set's often at heavier doping and lower temperature too. Those values hang on the gap, and on giving electrons and holes the same relaxation time. r²SCAN usually makes a gap too narrow. HSE06 gives these bands a gap of 1.13 eV.", "The bands have a gap of 0.40 eV, against a gap of 0.40 eV without spin–orbit coupling.", "Within 0.3 eV of their bottom, the conduction bands have minima at Γ (one valley), at the zone-boundary point k = (0, 1, 0) (one valley, 0.12 eV higher) and at the zone-boundary point k = (1, 0, 0) (one valley, 0.26 eV higher). Here k is in the reciprocal axes of the conventional cell. Valleys with a barrier of under 15 meV between them count as one. Where two bands cross, the interpolation can make the crossing look like a valley.", "The sums count the calculated bands' states within 1.2 eV of the band edges, with BoltzTraP2's limit on the Fermi function's argument (fd._FD_XMAX) set to 60. For the second set, our script finds the mean squared velocity at each energy in bins of 0.005 meV, on up to eight randomly shifted k-meshes.", "BoltzTraP2 interpolated the bands from 324 k-points that symmetry leaves distinct, and misses further points near the edges by about 1 meV. As a check, the sums were repeated with those further points in the interpolation, with other random shifts. That changes the given tables of Seebeck coefficients and conductivities by 1% or less, with a coefficient's size taken as at least 86 μV/K and at most 500.", "A null Seebeck coefficient at one doping is where the Fermi level would lie over 0.5 eV beyond the gap, which wasn't calculated.", "The highest power factor is sought among the dopings of 10¹⁷ to 10²¹ per cm³ that give the coefficient the carriers' own sign, and leave the Fermi level within 0.5 eV of the gap. At 300 and 600 K its coefficient is under 100 μV/K in size, so the carriers' own conduction of heat would leave a poor thermoelectric.", "The remaining notes are on the crystal's structure and ground state.", "Another structure of this formula, one from the Materials Project in space group Pmn2_1, lies 9 meV per atom below the crystal."]}, "run_times": {"this_property": ["r²SCAN+SOC single point with band energies, 4 runs (8 atoms, 128 k-points): from 15 s (bands at 25 k-points) to 46 s (bands at 164 k-points) on 16 vCPUs (AMD EPYC), summing to 2.0 min.", "BoltzTraP2, band interpolation and Boltzmann transport, 2 runs (8 atoms, 10 bands): 52 s (324 irreducible k-points) and 62 s (360 irreducible k-points) on 4 vCPUs (Intel Xeon).", "BoltzTraP2, band interpolation and search for valleys (8 atoms, 10 bands, 324 irreducible k-points): 12 s on 4 vCPUs (Intel Xeon).", "Together these used 40 vCPU-minutes."]}}